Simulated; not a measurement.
{"formula": "Mn3RuS6", "space_group": "R-3", "property": "magnetic ground state among collinear orders", "method": {"name": "r²SCAN", "program": "dft", "known_error": "On metals of V to Ni other than oxides and halides in our tests, it told rightly whether a magnet has a net moment or is an antiferromagnet in 82 of 96, made strong magnets' net moments 14% too large on average, and gave moments to 13 of 22 that have no magnetic order. Its competing phases and elements may have used any of our builds. Put on one zero, their energies agreed within 0.13 meV per atom in nine of ten, but about one magnetic run in fifty ended in another state."}, "notes": ["The moments are spins alone, and a site's is that within a sphere whose radius is about 0.4 of its atom's shortest bond.", "A label such as Mn1 counts that element's sites, in the structure's order.", "The polarisation is averaged over about 0.1 eV.", "Without a U, r²SCAN can turn an insulating sulfide or selenide with moments into a metal, as r²SCAN did GaV₄S₈ in our tests, though most such metals had no gap in HSE06 either.", "r²SCAN can give a metal moments that are too large, or that the real one lacks, and can choose the wrong order."], "caution": "Some of these results are doubtful; see the notes after them.", "structure": {"cell": {"a": 6.043, "c": 16.329}, "sites": [["Mn", "3a", 0, 0, 0], ["Mn", "6c", 0, 0, 0.3248], ["Ru", "3b", 0, 0, 0.5], ["S", "18f", 0.0084, 0.3457, 0.2507]], "relaxed_in": "r²SCAN", "starting_structure": "a calculated one from the Alexandria database"}, "values": {"magnetic_order": "ferromagnetic", "kind_of_order_is_decided_in_this_method": true, "net_moment_μB_per_formula_unit": 11.0, "magnetisation_T": 0.74, "site_moments_μB": {"Mn1": 3.8, "Mn2": 3.54, "Ru": -0.07, "S": -0.08}, "spin_polarisation_at_fermi_level_percent": 100, "whole_band_gap_of_the_insulating_spin_eV": 0.84, "list_of_orders": [{"order": "parallel spins", "energy_meV_per_magnetic_atom": 0}, {"order": "spins opposed in none of the Mn1–Mn2 pairs at 3.49 Å and half at 5.30 Å", "energy_meV_per_magnetic_atom": 10.9}, {"order": "spins opposed in none of the Mn1–Mn2 pairs at 3.49 Å and all at 5.30 Å", "energy_meV_per_magnetic_atom": 27}, {"order": "spins opposed in 1/3 of the Mn1–Mn2 pairs at 3.49 Å and none at 5.30 Å", "energy_meV_per_magnetic_atom": 46}, {"order": "spins opposed in all of the Mn1–Mn2 pairs at 3.49 Å and none at 5.30 Å", "energy_meV_per_magnetic_atom": 48}]}, "ground_state": {"method": "r²SCAN", "program": "dft", "energy_above_hull_meV_per_atom": 126}, "notes_on_the_results": {"notes": ["By their coarse meshes of k-points, the list's energies can be several meV off.", "This is the lowest state found from 11 collinear starts. The list's distances and energies, per Mn, are from rougher runs with fewer k-points, on the structure relaxed from parallel spins. With the two compared states relaxed and with the full k-points, the best other state of short period (spins opposed in none of the pairs at 3.49 Å and all at 5.30 Å) lies 24 meV per Mn higher. An order that turns over less often, as with two layers up and two down, or unevenly, as with one spin in four, lies closer to parallel spins, at +9.1 meV per Mn with the full k-points, but isn't counted as the best other state. The list leaves out further states, from +52 up.", "The Mn ions lie on a symmetry axis and, by a rough count from the net moment, may have their d level partly filled, and no run started from a Jahn–Teller distortion that alternates from ion to ion. So r²SCAN could have missed a gap that needs such a distortion, or an order of the orbitals or charges.", "It is a half-metal, with its gap in the minority spin."]}}